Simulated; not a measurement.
{"formula": "HfS2", "space_group": "R-3m", "property": "point defect", "of": {"defect": "Fe on Hf's site"}, "method": {"name": "r²SCAN+rVV10 supercell at one k-point, searched from several starting structures in PBEsol, corrected for its size, and set against HSE06's band edges", "program": "VASP 6.6.1, with our DFT code for the band edges and the permittivity, and pydefect 0.10.1 for the correction", "known_error": "Twenty-nine levels of Ti to Cu, nearly all in tetrahedral semiconductors, were 0.2 eV from measured ones on average, but both in gaps of over 3.5 eV were 0.8 too high; formation energies were 0.5 eV off for Schottky and Frenkel pairs, nearly all in halides, and a like calculation of neutral oxygen vacancies was 0.8 eV off."}, "notes": ["Charges from +2 to −4 were calculated, in a supercell of 48 atoms whose images lie 10.3 Å apart. There, at one mean-value k-point, away from Γ, VASP relaxed 32 defect structures with PBEsol, and then, with r²SCAN+rVV10, the best at each charge that the defect held. A relaxation stops, often at its first step in the second functional, once it is predicted to gain under 4 meV more in the first or 8 meV in the second, and that gain is counted. One that runs out of steps may have up to 50 meV left. The size correction (after Kumagai and Oba) uses a static permittivity of 5 to 36 by axis.", "Only the nearest neighbours are listed, so longer bonds may be left out.", "The remaining notes are on the crystal's structure and ground state.", "The gap in r²SCAN+rVV10 is typically 20 to 30% too narrow, by our tests."], "caution": "Some of these results are doubtful; see the notes after them.", "structure": {"cell": {"a": 3.633, "c": 18.021}, "sites": [["Hf", "3a", 0, 0, 0], ["S", "6c", 0, 0, 0.2536]], "relaxed_in": "r²SCAN+rVV10", "starting_structure": "a calculated one from the Alexandria database"}, "values": {"host_band_gap_eV": 1.78, "stable_charges": [1, 0, -1, -2], "transition_levels": [{"charges": "+1/0", "above_valence_band_eV": 0.35, "below_conduction_band_eV": 1.43}, {"charges": "0/-1", "above_valence_band_eV": 0.62, "below_conduction_band_eV": 1.15}, {"charges": "-1/-2", "above_valence_band_eV": 1.56, "below_conduction_band_eV": 0.22}], "formation_energy_with_fermi_level_at_valence_band_top_eV": {"+1": 1.37, "0": 1.72, "-1": 2.35, "-2": 3.91}, "formation_energy_with_fermi_level_in_mid_gap_eV": 1.46, "growth_for_these_energies": {"favours_the_defect": "most", "chemical_potentials_from_elements_at_0_K_eV": {"Fe": -0.44, "Hf": -4.13}, "in_equilibrium_with": ["solid FeS₂ from the Materials Project"]}, "unpaired_electrons": {"+1": 3, "0": 2, "-1": 5, "-2": 4}, "capture_of_a_carrier": {"charge_before": 1, "captures": "electron", "zero_phonon_line_eV": 1.43, "relaxation_energy_eV": 0.3, "mean_phonon_energy_meV": 27, "huang_rhys_factor": 10.9, "classical_barrier_to_nonradiative_capture_eV": 1.07, "emission_peak_if_radiative_eV": 1.13, "emission_width_at_300_K_eV": 0.31}}, "ground_state": {"method": "r²SCAN+rVV10", "program": "our DFT code", "energy_above_hull_meV_per_atom": 7, "magnetic_order": "none"}, "notes_on_the_results": {"notes": ["Aligned by the mean electrostatic potential, HSE06's valence-band top lies 0.31 eV below r²SCAN+rVV10's, and its conduction-band bottom 0.18 eV above r²SCAN+rVV10's, whose gap is 1.28 eV with the supercell's settings. These values leave out spin–orbit coupling, which hardly changes the ground state's gap. Unless it is said below, a deep level stays put while those edges move, so its depth changes by that edge's shift.", "At a charge of −2, with four unpaired electrons and 90% of the atoms' spin on one Fe, it has 6 S at 2.49 to 2.56 Å, where Hf had 6 S at 2.54 Å. At a charge of −1, with five unpaired electrons and 84% of the atoms' spin on one Fe, it has 6 S at 2.46 to 2.49 Å, where Hf had 6 S at 2.54 Å. At a charge of 0, with two unpaired electrons and 90% of the atoms' spin on one Fe, it has 6 S at 2.37 Å, where Hf had 6 S at 2.54 Å. At a charge of +1, with three unpaired electrons and 92% of the atoms' spin on one Fe, it has 6 S at 2.36 Å, where Hf had 6 S at 2.54 Å.", "At a charge of +1 the defect can capture an electron from the conduction-band bottom, which frees 1.43 eV. The atoms then move, by 1.7 amu^½ Å in mass-weighted distance, and give 0.30 eV to phonons, so the emission peaks at 1.13 eV. Of that relaxation, 0.15 eV is the correction for the cell's size, mostly for the ions' polarisation beyond it. The motion and its forces are only those within the cell. By the forces that set off that motion, the phonons' mean energy is 27 meV, and so the Huang–Rhys factor is 11. That makes the band 0.21 eV wide at half its height in the cold, and 0.31 eV at 300 K. The two states' parabolas cross 1.1 eV up, which is the classical barrier to capture without light. Any error in HSE06's gap passes into these energies. Stiff modes rule the phonons' mean energy, so the Huang–Rhys factor is a lower bound. This isn't the light of a transition within Fe's own d or f shells, which wasn't calculated. In our tests in GaN, this method's emission peaks were 0.15 to 0.9 eV too low.", "Where Fe has a partly filled d or f shell, its levels are less sure, since r²SCAN misplaces such a shell. That near the conduction-band bottom, and at so high a charge, (−1/−2) may not lie in the gap at all, given the error of the correction for the cell's size.", "The remaining notes are on the crystal's structure and ground state.", "The crystal lies 7 meV per atom above another structure of this formula, in space group P-3m1."]}, "run_times": {"this_property": ["Our DFT code, r²SCAN single point, 2 runs (3 atoms): 3 s (196 k-points) and 4 s (500 k-points) on 4 vCPUs (AMD EPYC).", "Our DFT code, r²SCAN single point with band energies, 3 runs (3 atoms): from 5 s (196 k-points, bands at 16 k-points) to 6 s (196 k-points, bands at 99 k-points) on 4 vCPUs (AMD EPYC), summing to 16 s.", "Our DFT code, HSE06 single point with band energies (3 atoms, 256 k-points, bands at 3 k-points): 31 s on 16 vCPUs (AMD EPYC).", "Our DFT code, r²SCAN DFPT Γ-point phonons, permittivity and Born charges with their ground state (3 atoms, 242 k-points, further k-points of its own for the field's response): 21 s on 4 vCPUs (AMD EPYC).", "pydefect, finite-size charge corrections, 36 runs: 2 to 4 s each on 4 vCPUs, summing to 91 s.", "Its runs, timed or not, include those on the perfect crystal, and any on an element, but not those behind its hull of competing phases."]}}